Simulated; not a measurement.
{"formula": "Cu3Se2S", "space_group": "Cc", "property": "relaxed structure and formation energy", "method": {"name": "r²SCAN", "program": "dft", "known_error": "On compounds other than oxides and halides in our tests, it missed measured formation enthalpies by 0.06 eV per atom and volumes by 1.6% on average. Its competing phases and elements may have used any of our builds. Put on one zero, their energies agreed within 0.13 meV per atom in nine of ten, but about one magnetic run in fifty ended in another state."}, "notes": ["A learned potential took the relaxation's first steps, and DFT finished it. No distortion of lower symmetry was looked for, except any that an order of spins or orbitals brings, so the crystal may be unstable against one.", "The hull is built from a list of measured and predicted phases of these elements, in the same method. Most of those were relaxed by a learned potential and then loosely by DFT, which in a few left the potential's cell as it was.", "In our tests the cohesive energies of 22 transition metals missed by 0.4 eV per atom on average, and a compound carries its elements' errors in proportion.", "The states at the Fermi level are averaged over about 0.1 eV.", "A label such as Cu1 counts that element's sites, in the structure's order.", "The formation energy is relative to fcc Cu, trigonal Se and orthorhombic S₈."], "structure": {"cell": {"a": 6.574, "b": 11.315, "c": 6.571, "beta": 110.1}, "sites": [["Cu", "4a", 0, 0.0756, 0], ["Cu", "4a", 0.0044, 0.2415, 0.5165], ["Cu", "4a", 0.0278, 0.4165, 0.0162], ["Se", "4a", 0.384, 0.0833, 0.134], ["Se", "4a", 0.3864, 0.2512, 0.6343], ["S", "4a", 0.3876, 0.4187, 0.1383]], "relaxed_in": "r²SCAN", "before_relaxation": {"source": "a calculated one from the Alexandria database", "space_group": "Cc", "cell": {"a": 6.607, "b": 11.441, "c": 6.625, "beta": 109.47}, "sites": [["Cu", "4a", 0, 0.0751, 0], ["Cu", "4a", 0.0048, 0.2412, 0.5177], ["Cu", "4a", 0.0289, 0.4162, 0.0161], ["Se", "4a", 0.3847, 0.0832, 0.1355], ["Se", "4a", 0.3876, 0.2514, 0.6367], ["S", "4a", 0.3885, 0.4187, 0.1405]]}}, "values": {"formation_energy_eV_per_atom": -0.22, "energy_above_hull_meV_per_atom": 19, "cohesive_energy_eV_per_atom": 3.5, "band_gap_eV": 0.0, "states_at_fermi_level_per_eV_per_atom": 0.81, "unenhanced_sommerfeld_coefficient_mJ_per_K2_per_mol_of_atoms": 1.92, "density_g_per_cm3": 5.51, "volume_Å3_per_atom": 19.12, "magnetic_order": "none", "dimensions_of_bonding": 3, "is_polar": true, "nearest_neighbours_Å": {"Cu–S": 2.22, "Cu–Se": 2.36}, "neighbours": {"Cu1": "2 S at 2.23 Å and 2 Se at 2.37 Å [CuS₂Se₂ tetrahedron, angles 105 to 115°]", "Cu2": "1 S at 2.22 Å and 3 Se at 2.36 Å [CuSSe₃ tetrahedron, angles 106 to 113°]", "Cu3": "1 S at 2.22 Å and 3 Se at 2.36 Å [CuSSe₃ tetrahedron]", "Se1": "4 Cu (3 at 2.36 and 1 at 2.37 Å)", "Se2": "4 Cu (3 at 2.36 and 1 at 2.37 Å)", "S": "4 Cu (2 at 2.22 and 2 at 2.23 Å)"}, "shortest_distances_of_other_pairs_Å": {"Cu–Cu": 3.59}, "lowest_mixture_of_other_formulas": [{"formula": "CuSe", "space_group": "P-3m1", "share_of_atoms": 0.667, "formation_energy_eV_per_atom": -0.203, "structure_is_from": "our own calculations"}, {"formula": "CuS", "space_group": "R-3m", "share_of_atoms": 0.333, "formation_energy_eV_per_atom": -0.293, "structure_is_from": "our own calculations"}], "energy_above_that_mixture_meV_per_atom": 13}, "notes_on_the_results": {"notes": ["Through its 2 Se and 2 S, Cu1 shares corners with 12 Cu (Cu–S/Se–Cu 107 to 112°). Through their 3 Se and 1 S, Cu2 and Cu3 each share corners with 12 Cu (Cu–S/Se–Cu 106 to 112°).", "The crystal lies 19 meV per atom above another structure of this formula, one from OQMD in space group Cmcm. That structure has a formation energy of −0.239 eV per atom and 18.6 Å³ per atom, and is listed with 12 atoms in its primitive cell. On its own mesh of k-points, that structure's gap is zero in r²SCAN.", "The CuS in the mixture lies 8 meV per atom below a measured form, which is in space group P6_3/mmc (COD 9009723).", "No lower state came from starting with parallel or opposed spins."]}, "run_times": {"relaxation_and_ground_state": ["The learned potential PET-MAD, first guess at the structure, which DFT may not use (12 atoms): 14 s on 4 vCPUs (AMD EPYC).", "r²SCAN single point, 2 runs (12 atoms): 71 s (160 k-points, light settings) and 88 s (36 k-points, spin-polarised) on 4 vCPUs (Intel Xeon).", "r²SCAN single point, 9 runs (12 atoms): from 16 s to 41 s (both of those: 160 k-points, spin-polarised, light settings) on 16 vCPUs, summing to 3.7 min.", "r²SCAN relaxation (12 atoms, 192 k-points, 5 steps): 27 s on 16 vCPUs (AMD EPYC).", "r²SCAN single point with band energies (12 atoms, 6×6×6 k-mesh, bands at 276 k-points): 37 s on 16 vCPUs (AMD EPYC).", "Together these used 87 vCPU-minutes."]}}